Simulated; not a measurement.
{"formula": "Nd3CoGaSe7", "space_group": "P6_3", "property": "magnetic ground state among collinear orders", "method": {"name": "r²SCAN", "program": "our DFT code", "known_error": "On insulators without a U in our tests, it told rightly whether a magnet has a net moment or is an antiferromagnet in 124 of 135, missed measured ordered moments by 0.4 μB on average, and gave an order to 9 of 22 that really have none. Its competing phases and elements may have used any of our builds. Put on one zero, their energies agreed within 0.13 meV per atom in nine of ten, but about one magnetic run in fifty ended in another state."}, "notes": ["The moments are spins alone, and a site's is that within a sphere whose radius is about 0.4 of its atom's shortest bond.", "Nd is calculated as trivalent, with its 4f electrons held in the core, so their moment and levels are left out. Its PAW file is pslibrary's, regenerated with an added f projector that was set by agreement with VASP."], "caution": "Some of these results are doubtful; see the notes after them.", "structure": {"cell": {"a": 10.293, "c": 6.517}, "sites": [["Nd", "6c", 0.1589, 0.3762, 0], ["Co", "2a", 0, 0, 0.1796], ["Ga", "2b", "1/3", "2/3", 0.5809], ["Se", "2b", "1/3", "2/3", 0.2155], ["Se", "6c", 0.0875, 0.5647, 0.7271], ["Se", "6c", 0.1012, 0.2334, 0.4165]], "relaxed_in": "r²SCAN", "starting_structure": "a calculated one from the Materials Project"}, "values": {"magnetic_order_without_4f_moments": "antiferromagnetic", "kind_of_order_is_decided_in_this_method": true, "net_moment_without_4f_moments_μB_per_formula_unit": 0.0, "site_moments_without_4f_moments_μB": {"Co": [2.41, -2.41]}, "list_of_orders": [{"order": "spins opposed in none of the Co–Co pairs at 3.27 Å and 2/3 at 10.28 Å", "energy_meV_per_magnetic_atom": -1.6}, {"order": "parallel spins", "energy_meV_per_magnetic_atom": 0}, {"order": "spins opposed in half of the Co–Co pairs at 3.27 Å and none at 10.28 Å", "energy_meV_per_magnetic_atom": 4.3}, {"order": "spins opposed in half of the Co–Co pairs at 3.27 Å and 2/3 at 10.28 Å", "energy_meV_per_magnetic_atom": 4.3}, {"order": "the ground state's order (spins opposed in all of the Co–Co pairs at 3.27 Å and none at 10.28 Å)", "energy_meV_per_magnetic_atom": 10.1}]}, "ground_state": {"method": "r²SCAN", "program": "our DFT code", "energy_above_hull_meV_per_atom": 12}, "notes_on_the_results": {"notes": ["By their coarse meshes of k-points, the list's energies can be several meV off.", "Spins are opposed in all of the Co–Co pairs at 3.26 Å. The spins form alternating (001) layers, 3.3 Å apart.", "No state is clearly lower than this one, of those found from seven collinear starts. The list's distances and energies, per Co, are from rougher runs with fewer k-points, on the structure relaxed from parallel spins. With the two compared states relaxed and with the full k-points, this state lies 8.0 meV per Co below parallel spins. The order that is lowest in the list ends 6.4 meV per Co above this one. The list leaves out further states, from +11.0 up.", "This order would keep the crystal's symmetry, but gains by a distortion that changes it, to which another order led.", "A distortion to a lower symmetry shifts atoms by up to 0.05 Å, which is averaged out in the structure that is given. Before that averaging, Co has 6 Se at 2.59 to 2.73 Å.", "Without a U, the gap in r²SCAN of a compound with moments on an open d shell can be several times too narrow."]}}